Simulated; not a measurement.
{"formula": "Ho2UN4", "space_group": "Pbam", "property": "band gap", "method": {"name": "HSE06, without phonons or spin–orbit coupling, but for the values that name the coupling", "program": "our DFT code", "known_error": "In our three tests on gaps that end in an empty f level, HSE06 without spin–orbit coupling lay 0 to 1.1 eV above the measured optical gap."}, "notes": ["Real 4f levels can lie within the gap, and absorb light below it.", "Coordinates of k are in the reciprocal axes of the conventional cell.", "The remaining notes are on the crystal's structure and ground state.", "Ho is calculated as trivalent, with its 4f electrons held in the core, so their moment and levels are left out. Its PAW file is pslibrary's, regenerated with an added f projector that was set by agreement with VASP.", "In our tests against measurement, r²SCAN bound U₂N₃ too strongly, by 0.12 to 0.15 eV per atom, though it had UN's formation energy right.", "The ground state's values with spin–orbit coupling are our DFT code's without it, plus the changes that VASP finds in r²SCAN, since our DFT code can't add it with our PAW files that hold 4f electrons in the core."], "caution": "The crystal's structure or ground state is in some doubt; see the notes after the results.", "values": {"band_gap_eV": 2.32, "gap_type": "indirect", "valence_top_at": "zone-boundary point k = (0, 0, 0.5)", "conduction_bottom_at": "zone-boundary point k = (0.5, 0.5, 0.5)", "least_direct_gap_eV": 2.77, "least_direct_gap_at": "zone-boundary point k = (0, 0, 0.5)", "band_gap_with_spin_orbit_eV": 2.1, "least_direct_gap_with_spin_orbit_eV": 2.36}, "structure": {"cell": {"a": 5.758, "b": 9.626, "c": 3.517}, "sites": [["Ho", "4g", 0.0647, 0.3226, 0], ["U", "2b", 0, 0, 0.5], ["N", "4g", 0.2338, 0.0435, 0], ["N", "4h", 0.146, 0.8042, 0.5]], "relaxed_in": "r²SCAN", "starting_structure": "a calculated one from the Alexandria database"}, "ground_state": {"method": "r²SCAN", "program": "our DFT code", "energy_above_hull_meV_per_atom": 0, "band_gap_eV": 1.24, "band_gap_with_spin_orbit_eV": 1.03, "magnetic_order_without_4f_moments": "none"}, "notes_on_the_results": {"notes": ["The gap with spin–orbit coupling is HSE06's, less the 0.22 eV that the coupling takes from the gap in VASP's r²SCAN on this structure. That is only an estimate, and may be too wide, since VASP's band edges weren't searched for. The least direct gap with it is estimated in the same way. The coupling can't be added in our DFT code, since our PAW files with 4f electrons in the core are only scalar-relativistic.", "The remaining notes are on the crystal's structure and ground state.", "The ground state's band edges weren't searched for again with spin–orbit coupling, so its gap with that may be too wide."]}, "run_times": {"this_property": ["Our DFT code, HSE06 single point with band energies (14 atoms, 96 k-points, bands at 6 k-points): 3.0 min on 16 vCPUs (AMD EPYC)."]}}